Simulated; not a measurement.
{"formula": "MgZn7Se8", "space_group": "F-43m", "property": "a dopant's or impurity's charge states, levels and formation energy", "of": {"defect": "Al on Mg's site"}, "series": ["Guests on Mg's site in MgZn7Se8 (F-43m)", "Al on Mg's site in different crystals"], "results": {"r²SCAN": {"method": {"name": "r²SCAN supercell at one k-point, searched from several starting structures in PBEsol, corrected for its size, and set against HSE06's band edges, with the energies of the states that are stable or nearly so from a larger supercell of 128 atoms", "program": "VASP 6.6.1 for the supercells and the alignment of the band edges, and our DFT code for the host's permittivities, gap in HSE06 and competing phases, with our own scripts for the search, the relaxations and the size correction", "known_error": "As it's run here, 16 levels of single donors were 0.12 eV from measured ones on average, or 39% of their mean depth. It gave no value for 4 more, which may be the harder ones. The tests of the method as it's run here weren't blind: the calculation, and our rules for which values count, were refined after results on those cases had been seen, though nothing was fitted to them. With earlier builds and no larger supercell, a blind test missed our pass mark on 20 donors, whose depths were 0.15 eV from measured ones on average (75% of the mean depth). Formation energies were checked only for 8 interstitial 3d metals in Si, and were 0.43 eV (16%) from measured ones on average, and mostly too low.", "formation_energies": "They are VASP's, all lowered by 0.02 eV, which is our DFT code's difference from it on single points at a charge of +1, each with its own elements. That is because VASP's PAW files here are lighter."}, "values": {"host_band_gap_in_HSE06_eV": 2.5, "stable_charges": [1, 0], "transition_levels": [{"charges": "+1/0", "rests_on": "a hydrogen-like model with r²SCAN's band mass", "above_valence_band_eV": 2.47, "below_conduction_band_eV": 0.02, "kind": "shallow donor"}], "formation_energy_with_fermi_level_at_valence_band_top_eV": {"+1": -1.83, "0": 0.65}, "formation_energy_with_fermi_level_in_mid_gap_eV": -0.58, "growth_for_these_energies": {"favours_the_defect": "most", "chemical_potentials_from_elements_at_0_K_eV": {"Al": -0.07, "Mg": -1.24}, "in_equilibrium_with": ["the phases into which the crystal would decompose, in its place", "elemental Zn", "solid ZnSe from the Materials Project", "solid ZnAl₂Se₄ from the Materials Project", "solid MgSe from the Materials Project"]}}, "bader_charges": {"method": "Bader's partition of r²SCAN's density in our DFT code, on VASP's structures and spins, in units of e. They are usually much smaller than formal charges.", "by_the_cell's_charge": {"+1": {"guest": 2.25, "atom_that_it_replaces": 1.64, "nearest_neighbours": [{"element": "Se", "count": 4, "mean_charge": -1.09, "in_the_perfect_crystal": -1.04}]}}}, "second_code": {"method": "Our DFT code repeated the stable states in r²SCAN as single points on VASP's structures and spins, with its own PAW files and its own energies of the elements. It then searched each for a lower electronic state, with the spin free and the atoms held. The structures, the band edges, any change in a larger supercell and any hydrogen-like estimate are taken from the first calculation, so those aren't checked.", "formation_energy_from_the_elements_in_mid_gap": {"VASP_eV": 0.61, "dft_eV": 0.6, "difference_as_percent": -2.6}, "search_by_charge": {"+1": "It found no state more than 0.05 eV lower."}}}, "HSE06": {"method": {"name": "HSE06 supercell at one k-point, with the atoms relaxed from where r²SCAN left them after a search in PBEsol, and corrected for its size, with r²SCAN's changes of energy in a larger supercell of 128 atoms", "program": "Our DFT code, after the semilocal runs in VASP 6.6.1, with our own scripts for the search, the relaxations and the size correction", "known_error": "As it's run here, 19 levels of single donors were 0.10 eV from measured ones on average, or 32% of their mean depth. It gave no value for 1 more, which may be the harder ones. The tests of the method as it's run here weren't blind: the calculation, and our rules for which values count, were refined after results on those cases had been seen, though nothing was fitted to them. With an earlier build of VASP, no larger supercell and the atoms held, a blind test missed our pass mark on 20 donors, whose depths were 0.13 eV from measured ones on average (59% of the mean depth)."}, "values": {"host_band_gap_eV": 2.5, "stable_charges": [1, 0], "transition_levels": [{"charges": "+1/0", "rests_on": "a hydrogen-like model with r²SCAN's band mass", "above_valence_band_eV": 2.47, "below_conduction_band_eV": 0.02, "kind": "shallow donor"}]}}, "DD-RSH-CAM": {"method": {"name": "DD-RSH-CAM supercell at one k-point, with the atoms relaxed from where r²SCAN left them after a search in PBEsol, and corrected for its size, with r²SCAN's changes of energy in a larger supercell of 128 atoms", "program": "Our DFT code, after the semilocal runs in VASP 6.6.1, with our own scripts for the search, the relaxations and the size correction", "known_error": "As it's run here, 20 levels of single donors were 0.15 eV from measured ones on average, or 50% of their mean depth, and mostly too deep. The tests of the method as it's run here weren't blind: the calculation, and our rules for which values count, were refined after results on those cases had been seen, though nothing was fitted to them. With an earlier build of VASP, no larger supercell and the atoms held, a blind test missed our pass mark on 17 donors, whose depths were 0.19 eV from measured ones on average (79% of the mean depth)."}, "values": {"host_band_gap_eV": 3.2, "stable_charges": [1, 0], "transition_levels": [{"charges": "+1/0", "rests_on": "a hydrogen-like model with r²SCAN's band mass", "above_valence_band_eV": 3.18, "below_conduction_band_eV": 0.02, "kind": "shallow donor"}]}}}, "agreement": "The functionals r²SCAN, HSE06 and DD-RSH-CAM agree that this defect can turn positive (a donor level), and that it is stable at a charge of +1 and 0. A level counts here however deep it is, and needn't dope the crystal. The one level that can be compared is (+1/0): r²SCAN, HSE06 and DD-RSH-CAM make it shallow by the same hydrogen-like model, and differ by under 1% of the gap. These results aren't independent: the hybrids start from r²SCAN's structures and spins, or from each other's, and try no other charge, and r²SCAN takes HSE06's band edges.", "formation_energy_from_the_elements_in_mid_gap": {"about": "The guest comes from its element at 0 K, and any atom that it replaces returns to its own, so no compound limits their chemical potentials. The Fermi level is in the middle of HSE06's gap, and each method has its own lowest charge there. The elements have r²SCAN's structures and magnetic orders in each method, but for weak moments and moves worth under 0.05 eV, and any change that r²SCAN found in a larger supercell is added in each. Unless it's noted otherwise, the r²SCAN and rev-vdW-DF2 values are VASP's, shifted by our DFT code's difference from it on single points in r²SCAN. The HSE06 value comes from the same code and supercells as its levels, with no dispersion forces. The rev-vdW-DF2 value comes from single points in VASP on r²SCAN's structures and spins, at each charge within 0.5 eV of the lowest in r²SCAN. HSE06's and rev-vdW-DF2's formation energies haven't been checked against measurements.", "r²SCAN": {"program": "VASP, shifted towards our DFT code", "charge": 1, "energy_eV": 0.6}, "HSE06": {"program": "our DFT code", "charge": 1, "energy_eV": 0.45, "by_charge_with_fermi_level_at_valence_band_top_eV": {"+1": -0.8}}, "rev-vdW-DF2": {"program": "VASP, shifted towards our DFT code", "charge": 1, "energy_eV": 0.48}, "agreement": {"on_the_sign": "they agree", "spread_eV": 0.15, "spread_as_percent_of_the_mean_size": 29}}, "explaining_quantities": {"about": "These are for the first supercell, and the charges that came out stable, except those whose energy is only an estimate. Each functional relaxes from the last one's structure, and stops once it's predicted to gain under 8 meV more (16 in r²SCAN, after its first step), so distances may be a few hundredths of an Å off its own minimum, or still the last one's. One k-point can split bonds that should be equal, by as much as 6% for a soft centre in a narrow gap, and so a splitting of that size doesn't show a real distortion. A guest's move off its site may be false too. Orbitals are Kohn–Sham ones at the supercell's one k-point, which misses the band edges, and count from that functional's own valence-band top with no correction for the cell's charge, so they aren't transition levels. The nearest atoms needn't all be bonded.", "host_band_edges_on_r²SCAN's_structure_with_the_mean_potentials_aligned": {"r²SCAN": {"valence_band_top_eV": 0.0, "conduction_band_bottom_eV": 1.95}, "HSE06": {"valence_band_top_eV": -0.34, "conduction_band_bottom_eV": 2.16}}, "host_static_permittivity_in_r²SCAN_principal_values": [9.2, 9.2, 9.2], "r²SCAN": {"moments_and_shares": "within VASP's atomic spheres", "nearest_atoms_of_the_replaced_atom_Å": {"Se": [2.52, 2.52, 2.52, 2.52]}, "by_charge": {"+1": {"no_atom_moved_in_this_functional": true, "nearest_atoms_Å": {"Se": [2.41, 2.41, 2.41, 2.41]}, "guest_off_its_site_Å": 0.0, "largest_move_of_a_host_atom_Å": 0.12, "the_cell's_moment_μB": 0, "highest_filled_orbital": {"eV": -0.18, "percent_on_the_guest": 0}, "lowest_empty_orbital": {"eV": 2.73, "percent_on_the_guest": 1}}}}, "HSE06": {"moments_and_shares": "Hirshfeld's and Voronoi's, in our DFT code", "nearest_atoms_of_the_replaced_atom_Å": {"Se": [2.52, 2.52, 2.52, 2.52]}, "by_charge": {"+1": {"no_atom_moved_in_this_functional": true, "nearest_atoms_Å": {"Se": [2.41, 2.41, 2.41, 2.41]}, "guest_off_its_site_Å": 0.0, "largest_move_of_a_host_atom_Å": 0.12, "the_cell's_moment_μB": 0, "highest_filled_orbital": {"eV": -0.19, "percent_on_the_guest": 0}, "lowest_empty_orbital": {"eV": 3.29, "percent_on_the_guest": 2}}}}, "DD-RSH-CAM": {"moments_and_shares": "Hirshfeld's and Voronoi's, in our DFT code", "nearest_atoms_of_the_replaced_atom_Å": {"Se": [2.51, 2.51, 2.51, 2.51]}, "by_charge": {"+1": {"no_atom_moved_in_this_functional": true, "nearest_atoms_Å": {"Se": [2.39, 2.4, 2.4, 2.4]}, "guest_off_its_site_Å": 0.0, "largest_move_of_a_host_atom_Å": 0.12, "the_cell's_moment_μB": 0, "highest_filled_orbital": {"eV": -0.19, "percent_on_the_guest": 0}, "lowest_empty_orbital": {"eV": 3.98, "percent_on_the_guest": 2}}}}}, "structure": {"host": {"relaxed_in": "r²SCAN", "relaxed_by": "our DFT code", "cell": {"a": 11.404}, "sites": [["Mg", "4a", 0, 0, 0], ["Zn", "4b", 0.5, 0.5, 0.5], ["Zn", "24g", 0.0001, 0.25, 0.25], ["Se", "16e", 0.128, 0.128, 0.128], ["Se", "16e", 0.6251, 0.6251, 0.6251]], "starting_structure": "an ordered model of a disordered alloy, made by putting other elements into a structure from the Materials Project or the Crystallography Open Database and relaxing it with the learned potential PET-OMat"}, "defect_in_r²SCAN": {"supercell_vectors_Å": [[0.0, 11.404, 0.0], [-11.404, 0.0, 0.0], [0.0, 0.0, 11.404]], "the_16_nearest_atoms_from_the_guest_by_charge_Å": {"+1": [["Se", -1.39, -1.38, 1.39], ["Se", -1.39, 1.39, -1.39], ["Se", 1.39, 1.39, 1.39], ["Se", 1.39, -1.39, -1.39], ["Zn", 0.03, 2.85, -2.85], ["Zn", 2.85, 0.03, -2.85], ["Zn", -2.85, -2.85, -0.03], ["Zn", 2.85, 2.85, -0.03], ["Zn", -2.85, -0.04, -2.85], ["Zn", 2.85, -0.04, 2.85], ["Zn", -0.05, 2.85, 2.85], ["Zn", 2.85, -2.85, 0.04], ["Zn", 0.03, -2.85, 2.85], ["Zn", -2.85, 2.85, 0.04], ["Zn", -0.04, -2.86, -2.85], ["Zn", -2.86, 0.03, 2.86]]}}}, "notes": {"on all the methods": ["Charges from +1 to −1 were calculated, in a supercell of 64 atoms whose images lie 11.4 Å apart. There, at one mean-value k-point, away from Γ, VASP relaxed 15 defect structures with PBEsol, and then, with r²SCAN, the best at each charge that the defect held. A relaxation stops, often at its first step in the second functional, once it is predicted to gain under 4 meV more in the first or 8 meV in the second (16 after its first step), and that gain is counted. One that runs out of steps may have up to 50 meV left. The size correction (after Kumagai and Oba) uses a static permittivity of 9.2. Of the structures in PBEsol, 4 began from random distortions, at a charge of +1. Where PBEsol left other forms near the best there, the lowest few were relaxed in r²SCAN too. Last, one in PBEsol began from the best structure of a nearby charge. That stage found no clearly lower state that is counted.", "At a charge of −1 the extra electrons spread widely from each of the search's usual starting structures that settled in PBEsol, whose conduction band lies too low. So three distorted starting structures were relaxed again at a k-point where that band lies 0.82 eV higher. The lowest structure that kept those electrons localised was relaxed in r²SCAN at the usual k-point, and kept them there too.", "Only the nearest neighbours are listed, so longer bonds may be left out.", "Every value leaves out spin–orbit coupling, which in r²SCAN narrows the host's gap by 0.12 eV (6%).", "The host was relaxed with its symmetry kept. On a coarser k-mesh that both codes took, VASP's gap with the supercell's PAW files differs from our DFT code's in HSE06 by −0.019 eV (−0.7%), and in DD-RSH-CAM by −0.023 eV (−0.7%).", "DD-RSH-CAM's share of exact exchange comes from the electronic permittivity in r²SCAN, and wasn't made self-consistent. Fitted to the screening in the random-phase approximation on r²SCAN's bands, its inverse range is 1.22 Å⁻¹.", "The search can still miss a lower structure. In 91 settled defects of a random sample, twelve further random starting structures at each charge that they held lowered the least energy at some Fermi level by over 0.1 eV in 11, in r²SCAN's first supercell. The median of those falls was 0.4 eV (17% of the gap), and the largest 1.9 eV. Counting unstable charges too, 27 of 424 states fell by over 0.1 eV. This record's values include no such further random structures.", "To scale any error here, 0.1 eV is 4% of this crystal's gap in HSE06. The tests and other runs of ours that the methods' notes cite mostly used earlier builds of the programs."], "on r²SCAN": ["Aligned by the mean electrostatic potential, HSE06's valence-band top lies 0.34 eV below r²SCAN's, and its conduction-band bottom 0.20 eV above r²SCAN's, whose gap is 1.95 eV with the supercell's settings. Unless it is said below, a deep level stays put while those edges move, so its depth changes by that edge's shift.", "With r²SCAN, VASP also relaxed the states that are stable or nearly so in a larger supercell, of 128 atoms whose images lie 16.1 Å apart, and corrected them likewise. That changed their energies by +0.03 eV at +1. The results include those changes, while the structures are the first cell's. Any other charge takes the change of the nearest one that was repeated. Counting from the valence-band top, the first cell alone gave (+1/0) shallow, about 0.023 eV from the conduction-band bottom by a hydrogen-like model.", "The level (+1/0) is shallow: no deeper state of its electron was found by a search that began in PBEsol, and a hydrogen-like model with a calculated band mass of 0.14 free-electron masses binds it by roughly 0.023 eV.", "At a charge of +1, it has 4 Se at 2.41 Å, where Mg had 4 Se at 2.53 Å.", "These energies put the crystal 8 meV per atom above its competing phases of other formulas, which is within the functional's error, so it is taken as level with them, which narrows the chemical potentials' range or fixes them.", "With the Fermi level at the valence-band top, the formation energy is 4.51 eV at a charge of −1. By these runs that charge is never stable, and in a larger cell the defect may not keep it.", "With the Fermi level less than 1.83 eV above the valence-band top its energy is below zero, so it would form until it had pushed the Fermi level back.", "HSE06 often makes so wide a gap too narrow, by a few tenths of an eV or, in the widest, by over 2 eV, so levels may lie further from one edge or both than is given, and one just inside the true gap may be missed. The edges' error also passes into the formation energies of charged states, and of those with a shallow or localised carrier.", "The chemical potentials rest on energies at 0 K in r²SCAN, by our DFT code, of the elements, the host and any competing phases, each relaxed within its symmetry and searched for lower magnetic states in small cells. Those phases were picked from lists of known and predicted crystals by earlier calculations and learned potentials' estimates, so one may have been missed. Unmeasured cells that seem to be only the host with a little of the guest weren't counted."], "on HSE06": ["Our DFT code then relaxed the perfect cell and three of the defect's structures in HSE06, on the same lattice. The perfect cell's atoms hardly moved. The valence-band top and the gap of 2.50 eV are HSE06's by our DFT code for the crystal's own cell, whose atoms were relaxed likewise, but on a k-mesh and with its symmetry kept. That hardly changed the gap.", "At each structure's end our DFT code searched for a lower electronic state, with the net spin free. The atoms were held in that search, so it can miss a state that is lower only once they have moved. For the states that count it found none more than 0.03 eV lower.", "With r²SCAN, VASP also relaxed the states that are stable or nearly so in a larger supercell, of 128 atoms whose images lie 16.1 Å apart, and corrected them likewise. That changed their energies by +0.03 eV at +1. HSE06 wasn't run in that cell, and its energies at those charges are given the same changes. Any other charge takes the change of the nearest one that was repeated.", "As the Fermi level rises through the gap, the defect's charge goes from +1 to 0. (+1/0) is shallow: no deeper state of its electron was found, and a hydrogen-like model with a calculated band mass of 0.14 free-electron masses binds it by roughly 0.023 eV. No negative state was found to be stable in the gap.", "Counting from the valence-band top, the study from r²SCAN's energies, in the same gap, has (+1/0) shallow, about 0.023 eV from the conduction-band bottom by a hydrogen-like model.", "At a charge of +1, it has 4 Se at 2.41 Å, where Mg had 4 Se at 2.53 Å.", "In HSE06 some of the charge is in a band at a charge of 0, so that state is left out.", "The defect's own relaxation in HSE06 gained 0.00 eV at +1 and 0.01 eV at −1.", "These further numbers aren't settled. A state at a charge of 0 isn't counted, since some of the charge is in a band. If it is counted, then by HSE06's own states, at +1, 0 and −1, (+1/0) lies 0.58 eV inside the conduction band. The energy of so spread an electron depends on the cell. At its one k-point, the perfect crystal's lowest empty level lies 0.86 eV above the conduction-band bottom, and the electron gains up to 0.09 eV by exchange with itself.", "A shallow level's depth isn't the hybrid's own, since the model takes the mass and permittivity that the study in r²SCAN used. HSE06 often makes so wide a gap too narrow, by a few tenths of an eV or, in the widest, by over 2 eV, so levels may lie further from one edge or both than is given, and one just inside the true gap may be missed."], "on DD-RSH-CAM": ["Our DFT code then relaxed the perfect cell and three of the defect's structures in DD-RSH-CAM, on the same lattice. The perfect cell's atoms moved by up to 0.01 Å, which gained 0.02 eV, and the defect's structures were given the same moves beforehand. The valence-band top and the gap of 3.20 eV are DD-RSH-CAM's by our DFT code for the crystal's own cell, whose atoms were relaxed likewise, but on a k-mesh and with its symmetry kept. That hardly changed the gap. DD-RSH-CAM's share of exact exchange falls from 100% at short range to 16% at long range, which is the inverse of the crystal's electronic permittivity, and is half way between at 0.4 Å.", "At each structure's end our DFT code searched for a lower electronic state, with the net spin free. The atoms were held in that search, so it can miss a state that is lower only once they have moved. For the states that count it found none more than 0.03 eV lower.", "With r²SCAN, VASP also relaxed the states that are stable or nearly so in a larger supercell, of 128 atoms whose images lie 16.1 Å apart, and corrected them likewise. That changed their energies by +0.03 eV at +1. DD-RSH-CAM wasn't run in that cell, and its energies at those charges are given the same changes. Any other charge takes the change of the nearest one that was repeated.", "As the Fermi level rises through the gap, the defect's charge goes from +1 to 0. (+1/0) is shallow: no deeper state of its electron was found, and a hydrogen-like model with a calculated band mass of 0.14 free-electron masses binds it by roughly 0.023 eV. No negative state was found to be stable in the gap (though the crossing (+1/−1) lies only 0.42 eV inside the conduction band).", "Counting from the valence-band top, the study from r²SCAN's energies, in HSE06's gap of 2.5 eV, has (+1/0) shallow, about 0.023 eV from the conduction-band bottom by a hydrogen-like model.", "At a charge of +1, it has 4 Se at 2.40 Å, where Mg had 4 Se at 2.52 Å.", "In DD-RSH-CAM some of the charge is in a band at a charge of 0, so that state is left out.", "The defect's own relaxation in DD-RSH-CAM gained 0.00 eV at +1 and 0.02 eV at −1.", "These further numbers aren't settled. A state at a charge of 0 isn't counted, since some of the charge is in a band. If it is counted, then by DD-RSH-CAM's own states, at +1, 0 and −1, (+1/0) lies 0.39 eV inside the conduction band. The energy of so spread an electron depends on the cell. At its one k-point, the perfect crystal's lowest empty level lies 0.85 eV above the conduction-band bottom, and the electron gains up to 0.26 eV by exchange with itself.", "A shallow level's depth isn't the hybrid's own, since the model takes the mass and permittivity that the study in r²SCAN used."]}, "run_times": ["HSE06 single point, with a search for lower states, in our DFT code (64 atoms): 235 s on 8 vCPUs (AMD EPYC).", "HSE06 relaxation, with a search for lower states, in our DFT code, 4 runs (64 atoms): 91 to 980 s each on 8 vCPUs (AMD EPYC, Intel Xeon).", "HSE06 band edges of the host in our DFT code (16 atoms): 20 s on 16 vCPUs (AMD EPYC).", "HSE06 relaxation of the host's own cell in our DFT code (16 atoms): 105 s on 8 vCPUs (Intel Xeon).", "HSE06 band edges of the host in our DFT code (16 atoms): 64 s on 8 vCPUs (AMD EPYC).", "DD-RSH-CAM single point, with a search for lower states, in our DFT code (64 atoms): 280 s on 8 vCPUs (AMD EPYC).", "DD-RSH-CAM relaxation, with a search for lower states, in our DFT code, 4 runs (64 atoms): 210 to 882 s each on 8 vCPUs (AMD EPYC, Intel Xeon).", "DD-RSH-CAM band edges of the host in our DFT code (16 atoms): 48 s on 16 vCPUs (AMD EPYC).", "DD-RSH-CAM relaxation of the host's own cell in our DFT code (16 atoms): 224 s on 8 vCPUs (Intel Xeon).", "DD-RSH-CAM band edges of the host in our DFT code (16 atoms): 260 s on 8 vCPUs (Intel Xeon).", "HSE06 single point of a reference in our DFT code, 2 runs (1 to 2 atoms): 11 to 17 s each on 8 vCPUs (AMD EPYC).", "r²SCAN single point, with a search for lower states, in our DFT code, 2 runs (64 atoms): 57 to 237 s each on 8 vCPUs (AMD EPYC, Intel Xeon).", "r²SCAN single point of a reference in our DFT code, 2 runs (1 to 2 atoms): 3 s each on 8 vCPUs (AMD EPYC)."]}